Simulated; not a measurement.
{"formula": "Ba4InTe5", "space_group": "I4", "property": "effective masses", "method": {"name": "r²SCAN+rVV10 without spin–orbit coupling or phonons, as the bare bands' conductivity masses, averaged over each edge's carriers at 300 K", "program": "The DFT code and BoltzTraP2 26.3.1", "known_error": "We have no test on magnets, whose masses depend strongly on the functional."}, "notes": ["A carrier's mass is the harmonic mean over directions.", "The distance to the next band is the least at one k-point, among the states within 0.1 eV of the edge.", "The masses are averaged over magnetic domains.", "Spin–orbit coupling on its heavy atoms can change the masses markedly.", "The moments are held in their order, which a real crystal may have lost at 300 K. Another order, even of nearly the same energy, can halve or double a heavy mass.", "The remaining notes are on the crystal's structure and ground state.", "r²SCAN+rVV10 can choose the wrong magnetic order, or give one to a crystal that really has none."], "caution": "Some of these results are doubtful; see the notes after them.", "values": {"electron_mass_mₑ": 1.4, "electron_masses_by_direction_mₑ": {"in the ab plane": 11, "along c": 0.52}, "electron_density_of_states_mass_mₑ": 3.7, "effective_density_of_conduction_states_at_300_K_per_cm3": 1.8e+20, "distance_to_the_next_conduction_band_of_its_spin_eV": 1.17, "hole_mass_mₑ": 2.8, "hole_masses_by_direction_mₑ": {"in the ab plane": 2.5, "along c": 3.5}, "hole_density_of_states_mass_mₑ": 3.8, "effective_density_of_valence_states_at_300_K_per_cm3": 1.9e+20, "distance_to_the_next_valence_band_of_its_spin_eV": 0.68}, "structure": {"cell": {"a": 10.897, "c": 6.958}, "sites": [["Ba", "8c", 0.0974, 0.3, 0], ["In", "2a", 0, 0, 0.4606], ["Te", "2a", 0, 0, 0.0353], ["Te", "8c", 0.0958, 0.2869, 0.5004]], "relaxed_in": "r²SCAN+rVV10", "starting_structure": "a calculated one from the Alexandria database"}, "ground_state": {"method": "r²SCAN+rVV10", "program": "dft", "energy_above_hull_meV_per_atom": 96, "magnetic_order": "antiferromagnetic"}, "notes_on_the_results": {"notes": ["The gap of these bands, 0.24 eV, is well under HSE06's, 0.46, so their edges may be other states than the real ones, or have other shapes.", "The magnetic cell is twice as large as the crystal's primitive cell. That folds the bands, so the next band can be the same one, brought from another wavevector.", "The remaining notes are on the crystal's structure and ground state.", "The ground state's band edges weren't searched for again with spin–orbit coupling, so its gap with that may be too wide.", "In r²SCAN+rVV10, a gap as narrow as this crystal's is often half the real one, or less."]}, "run_times": {"this_property": ["r²SCAN+rVV10 single point with band energies, 6 runs (20 atoms, 60 k-points, spin-polarised): from 41 s (bands at 2 k-points) to 9.4 min (bands at 320 k-points) on 16 vCPUs, summing to 27 min.", "BoltzTraP2, band interpolation and Boltzmann transport (20 atoms, 4 bands, 541 irreducible k-points): 4 s on 4 vCPUs (AMD EPYC).", "Together these used 7.2 vCPU-hours."]}}